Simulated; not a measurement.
{"material": "amorphous SiO₂/largely crystalline HfO₂ with an oxide layer of 50% Ba and 50% Mg, at 10.9×10¹⁴ cations/cm²", "family": "thinner and thicker dipole layers between amorphous silica and largely crystalline hafnia", "design": {"dopant": "Ba", "codopant": "Mg", "share": 50, "cations": 12}, "added_cations_1e14_per_cm2": {"Ba": 5.44, "Mg": 5.44}, "method": "Learned potentials made this structure. NEP89 quenched the two films, and PET-MAD relaxed them, and then, with every mass set to 25 u, melted the middle of the stack at 5000 K, held it at 3200 K for 4.5 ps, cooled it to 1400 K in 9 ps and then to 100 K, and relaxed it. r²SCAN at 500 eV (PAW, Γ point, dipole correction) then relaxed it for up to 12 steps, towards 0.12 eV/Å. Atoms tagged 0 stayed where the potentials put them, and those tagged 2 moved as one body. The undoped stacks' and crystalline oxides' values were calculated beforehand in the DFT code, with the same PAW files. A threshold shift is the vacuum step of a blank, which is the same stack with a layer of HfO₂, less this stack's. The blank's layer has as many cations as this one. What HSE06 adds to the blank is taken from a blank with eight. No cell was tested for whether bonds still join the silica to the hafnia.", "check_against_measurements": "At this dose the method failed its check. With La, Al and Y, mean shifts from the blank were 0.37 V off, where predicting no shift gives 0.29, though the three came out in the measured order. From the stack with no layer, which wasn't the check's zero, they were 0.20 V off. The measured values were interpolated or scaled from other doses, and the other elements and quantities are unchecked at this one. No measured shift was compared for Ba. Measured with Mg alone, in other stacks: −0.2 V (Ritzenthaler et al., ICICDT 2015) and −0.5 V (Sato et al., VLSI Symposium 2008), both at unknown doses.", "limits": "There is no silicon channel, gate metal or fixed charge, and the layer was put at the interface by hand. The potentials have no explicit long-range electrostatics. PET-MAD's energies favour large dipoles more than r²SCAN's do, so it probably exaggerates differences between layers. The slab's free faces can set its gap. The melt's height is fixed by an assumed volume for each oxide, which the added thickness mostly repeats.", "note": "This is one small glass. Its step scatters from glass to glass by 0.6 to 1.2 V, depending on the layer, so only the mean of many is a prediction. A state's shares are as the DFT code divides it among the atoms, and another division would give other shares.", "zero_of_the_shifts": "The blank only adds HfO₂ to HfO₂, which should shift nothing, yet its vacuum step lies 0.41 ± 0.05 V from that of the stack with no layer, for an unknown cause. So the zero of these shifts is unsure by about that much, and those from the blank were mostly more negative than the measured ones.", "threshold_shift_of_all_cells_V": {"mean": -1.386, "standard_error": 0.094, "cells": 127, "mean_from_the_stack_with_no_layer": -0.976}, "r2SCAN": {"vacuum_step_hafnia_less_silica_eV": -2.08, "slab_gap_eV": 3.228, "highest_filled_state_shares": {"O": 0.94, "Si": 0.01, "Hf": 0.0, "Mg": 0.01, "Ba": 0.03}, "lowest_empty_state_shares": {"O": 0.41, "Si": 0.0, "Hf": 0.59, "Mg": 0.0, "Ba": 0.0}, "threshold_shift_V": 1.011, "largest_force_left_eV_per_angstrom": 0.083, "dopants": {"Ba": {"effective_coordination_number": 6.16, "oxygen_bond_angstrom": 2.77, "share_of_its_oxygens_on_Si": 0.53, "share_of_its_oxygens_on_Hf": 0.53}, "Mg": {"effective_coordination_number": 3.79, "oxygen_bond_angstrom": 1.968, "share_of_its_oxygens_on_Si": 0.52, "share_of_its_oxygens_on_Hf": 0.48}}, "Si_O_Si_bridges": 40, "oxygens_on_one_Si": 16, "O_O_bonds": 0}, "HSE06_on_that_structure": {"vacuum_step_hafnia_less_silica_eV": -2.264, "slab_gap_eV": 4.21}, "structure_from_the_learned_potentials": {"cell_angstrom": [10.5, 10.5, 30.0], "elements": "O O Si O Si O Si O O O O Si O Si O O Si O O O O O O Si O O O O Si O O O Si Si Si O O Si O O Si O Si O O Si Si O O Si O Si Si O Si Si O O O O O O O O O O O Si O O Si Si O O Hf Hf O O O Hf Hf O O O O Hf Hf O Hf O Hf Hf O O O O O O O Hf Hf O O O O O O O O O Hf Hf O O O Hf Hf O O Hf O Hf O O O O Hf O Hf Hf O Hf Hf O O O O O Hf O Hf O O O O O Mg Ba O O O Ba Ba O Ba Mg O O Mg O Mg Mg Mg O O Ba O Ba", "tags": "000011001110110101010000001100001000010110110011101011110100011001001010111221221112122122212111212211112111122112121222212221112221122212121221111111111111111111111111", "positions_angstrom": [[2.664, 7.051, 7.507], [5.564, 3.476, 7.979], [6.219, 0.589, 7.009], [2.446, 10.055, 8.919], [0.84, 3.168, 11.678], [5.552, 1.143, 10.259], [6.163, 3.412, 6.478], [1.375, 8.033, 5.474], [5.653, 0.576, 12.918], [8.041, 1.404, 10.889], [9.063, 8.539, 11.366], [8.824, 4.387, 7.296], [6.65, 8.226, 12.487], [3.787, 3.453, 11.912], [7.292, 1.156, 8.121], [7.659, 5.951, 13.438], [5.41, 6.345, 5.985], [3.935, 7.064, 9.854], [6.736, 7.254, 5.675], [8.23, 8.256, 14.599], [0.376, 8.959, 7.726], [8.032, 5.595, 7.976], [9.531, 3.603, 8.536], [0.558, 3.048, 8.558], [3.46, 4.846, 8.557], [6.916, 9.828, 6.274], [2.235, 3.961, 12.109], [4.528, 3.658, 10.438], [0.179, 8.973, 6.128], [4.008, 6.889, 5.291], [3.392, 2.081, 8.579], [5.607, 4.732, 5.661], [7.007, 7.378, 13.854], [7.649, 8.38, 6.466], [3.836, 6.4, 8.434], [9.908, 4.815, 6.156], [5.872, 1.86, 6.012], [9.314, 9.483, 14.482], [5.21, 6.528, 7.583], [9.729, 6.756, 9.597], [9.909, 10.199, 17.477], [7.77, 8.082, 8.076], [7.441, 8.367, 11.09], [7.284, 6.92, 10.296], [9.162, 8.438, 5.828], [3.307, 0.58, 7.956], [8.232, 6.838, 8.957], [9.789, 1.26, 17.896], [4.834, 4.075, 12.928], [0.934, 4.253, 6.05], [0.173, 6.868, 18.324], [4.21, 3.451, 8.842], [7.062, 0.71, 9.778], [10.403, 0.001, 9.858], [0.922, 9.558, 9.145], [4.722, 0.636, 11.613], [0.987, 2.714, 5.428], [0.676, 1.73, 12.434], [1.383, 4.032, 7.58], [1.86, 5.415, 5.417], [4.829, 0.07, 7.705], [1.037, 2.97, 10.067], [0.31, 8.881, 14.285], [2.594, 0.757, 6.501], [7.766, 3.491, 6.497], [3.569, 9.462, 16.364], [0.278, 0.039, 5.621], [2.464, 6.873, 5.887], [7.039, 9.6, 10.143], [0.528, 1.597, 7.81], [10.322, 7.573, 10.893], [1.073, 1.298, 6.28], [2.801, 7.735, 13.159], [0.37, 4.029, 18.208], [7.026, 5.36, 20.632], [2.49, 8.773, 24.289], [1.019, 8.776, 22.895], [6.11, 4.787, 18.935], [8.99, 8.784, 22.688], [2.492, 1.771, 24.288], [9.147, 8.643, 20.331], [7.956, 10.175, 20.635], [2.206, 7.071, 15.927], [1.344, 0.024, 24.709], [2.242, 1.693, 16.298], [2.491, 5.269, 24.286], [10.407, 3.522, 23.173], [8.323, 3.772, 16.709], [7.744, 5.275, 24.273], [3.789, 7.022, 24.658], [5.154, 7.024, 23.183], [2.264, 2.231, 20.893], [3.787, 0.022, 24.664], [6.338, 3.419, 21.141], [8.817, 4.666, 19.721], [9.013, 9.158, 18.345], [8.99, 1.774, 22.691], [3.808, 3.409, 20.464], [1.022, 5.272, 22.89], [5.151, 0.023, 23.185], [0.331, 5.333, 19.833], [5.206, 6.522, 20.749], [5.518, 0.492, 21.033], [0.097, 7.155, 21.029], [3.736, 8.777, 22.703], [2.785, 8.938, 19.189], [7.77, 7.215, 20.219], [0.68, 3.581, 21.02], [4.614, 1.075, 18.294], [6.266, 8.775, 22.889], [5.155, 3.522, 23.182], [9.001, 3.063, 18.334], [7.277, 2.127, 19.129], [6.268, 1.772, 22.896], [10.484, 5.626, 14.733], [10.409, 7.024, 23.171], [1.952, 9.104, 20.982], [9.041, 7.027, 24.641], [6.598, 0.021, 24.707], [7.743, 8.775, 24.274], [8.994, 5.276, 22.688], [4.188, 5.636, 19.156], [1.344, 3.524, 24.709], [9.039, 0.026, 24.651], [3.74, 1.77, 22.702], [0.17, 9.995, 20.931], [7.245, 1.434, 21.034], [2.018, 1.724, 19.042], [7.745, 1.772, 24.279], [10.406, 0.026, 23.176], [3.788, 3.519, 24.658], [1.25, 7.125, 14.13], [5.194, 2.785, 19.134], [6.268, 5.275, 22.888], [6.599, 3.527, 24.704], [1.346, 7.021, 24.704], [3.941, 3.924, 17.921], [9.038, 3.525, 24.644], [1.953, 7.621, 17.838], [3.74, 5.27, 22.702], [2.827, 0.34, 17.588], [1.022, 1.775, 22.894], [6.6, 7.025, 24.702], [2.645, 0.282, 21.24], [1.154, 8.328, 10.317], [4.15, 7.013, 17.776], [9.514, 5.48, 13.094], [9.938, 2.634, 14.785], [0.951, 9.606, 17.48], [7.709, 2.902, 13.678], [3.81, 9.851, 11.509], [5.685, 9.081, 19.389], [7.132, 4.062, 11.357], [2.248, 6.041, 19.431], [8.86, 6.371, 16.705], [9.816, 0.581, 11.525], [3.626, 1.829, 11.987], [0.211, 6.76, 12.212], [3.176, 8.087, 11.223], [9.33, 10.237, 15.926], [2.077, 3.157, 17.666], [4.181, 7.683, 15.822], [7.409, 1.179, 12.932], [10.001, 3.994, 12.029], [5.839, 7.164, 14.933], [6.037, 4.056, 15.078], [8.977, 0.09, 13.364], [2.715, 0.031, 13.902]]}, "structure_after_r2SCAN": {"cell_angstrom": [10.5, 10.5, 30.0], "elements": "O O Si O Si O Si O O O O Si O Si O O Si O O O O O O Si O O O O Si O O O Si Si Si O O Si O O Si O Si O O Si Si O O Si O Si Si O Si Si O O O O O O O O O O O Si O O Si Si O O Hf Hf O O O Hf Hf O O O O Hf Hf O Hf O Hf Hf O O O O O O O Hf Hf O O O O O O O O O Hf Hf O O O Hf Hf O O Hf O Hf O O O O Hf O Hf Hf O Hf Hf O O O O O Hf O Hf O O O O O Mg Ba O O O Ba Ba O Ba Mg O O Mg O Mg Mg Mg O O Ba O Ba", "tags": "000011001110110101010000001100001000010110110011101011110100011001001010111221221112122122212111212211112111122112121222212221112221122212121221111111111111111111111111", "positions_angstrom": [[2.664, 7.051, 7.507], [5.564, 3.476, 7.979], [6.219, 0.589, 7.009], [2.446, 10.055, 8.919], [0.929, 3.227, 11.645], [5.582, 1.128, 10.239], [6.163, 3.412, 6.478], [1.375, 8.033, 5.474], [5.73, 0.521, 12.87], [8.064, 1.548, 10.814], [9.15, 8.4, 11.4], [8.824, 4.387, 7.296], [6.698, 8.292, 12.425], [3.863, 3.528, 11.905], [7.292, 1.156, 8.121], [7.811, 6.057, 13.355], [5.41, 6.345, 5.985], [3.984, 7.053, 9.858], [6.736, 7.254, 5.675], [8.327, 8.4, 14.506], [0.376, 8.959, 7.726], [8.032, 5.595, 7.976], [9.531, 3.603, 8.536], [0.558, 3.048, 8.558], [3.46, 4.846, 8.557], [6.916, 9.828, 6.274], [2.306, 4.031, 12.069], [4.573, 3.665, 10.419], [0.179, 8.973, 6.128], [4.008, 6.889, 5.291], [3.392, 2.081, 8.579], [5.607, 4.732, 5.661], [7.135, 7.469, 13.77], [7.649, 8.38, 6.466], [3.836, 6.4, 8.434], [9.908, 4.815, 6.156], [5.872, 1.86, 6.012], [9.444, 9.566, 14.224], [5.21, 6.528, 7.583], [9.775, 6.736, 9.53], [10.143, 10.49, 17.143], [7.77, 8.082, 8.076], [7.543, 8.39, 11.061], [7.326, 6.946, 10.274], [9.162, 8.438, 5.828], [3.307, 0.58, 7.956], [8.261, 6.841, 8.935], [10.042, 1.574, 17.475], [4.88, 4.237, 12.886], [0.934, 4.253, 6.05], [0.393, 7.315, 18.156], [4.21, 3.451, 8.842], [7.106, 0.758, 9.762], [10.378, -0.03, 9.841], [0.93, 9.559, 9.133], [4.77, 0.662, 11.607], [0.987, 2.714, 5.428], [0.784, 1.788, 12.39], [1.383, 4.032, 7.58], [1.86, 5.415, 5.417], [4.829, 0.07, 7.705], [1.084, 2.966, 10.047], [0.393, 8.862, 13.995], [2.594, 0.757, 6.501], [7.766, 3.491, 6.497], [3.577, 9.566, 16.117], [0.278, 0.039, 5.621], [2.464, 6.873, 5.887], [7.206, 9.659, 10.146], [0.528, 1.597, 7.81], [10.417, 7.53, 10.813], [1.073, 1.298, 6.28], [3.105, 7.755, 13.231], [0.653, 4.37, 17.874], [7.295, 5.658, 20.265], [2.809, 9.064, 23.915], [1.339, 9.066, 22.522], [6.386, 5.066, 18.567], [9.31, 9.075, 22.314], [2.811, 2.062, 23.915], [9.498, 8.899, 19.914], [8.333, 10.463, 20.29], [2.272, 7.133, 15.754], [1.664, 0.315, 24.336], [2.512, 1.92, 15.976], [2.81, 5.56, 23.913], [10.727, 3.813, 22.8], [8.537, 4.054, 16.478], [8.064, 5.565, 23.899], [4.108, 7.312, 24.285], [5.473, 7.314, 22.809], [2.536, 2.537, 20.529], [4.107, 0.313, 24.29], [6.583, 3.708, 20.769], [9.098, 4.978, 19.391], [9.169, 9.493, 17.966], [9.31, 2.064, 22.317], [4.061, 3.719, 20.074], [1.342, 5.562, 22.516], [5.471, 0.314, 22.812], [0.62, 5.666, 19.517], [5.506, 6.825, 20.364], [5.836, 0.737, 20.657], [0.385, 7.424, 20.722], [4.056, 9.068, 22.329], [3.157, 9.292, 18.863], [8.079, 7.5, 19.828], [0.944, 3.859, 20.669], [4.919, 1.36, 17.9], [6.586, 9.065, 22.516], [5.474, 3.813, 22.809], [9.296, 3.364, 18.051], [7.566, 2.41, 18.793], [6.588, 2.062, 22.523], [10.639, 5.677, 14.602], [10.729, 7.314, 22.798], [2.323, 9.404, 20.646], [9.361, 7.317, 24.267], [6.917, 0.312, 24.334], [8.063, 9.065, 23.901], [9.314, 5.566, 22.314], [4.448, 5.918, 18.785], [1.663, 3.814, 24.336], [9.359, 0.317, 24.278], [4.06, 2.061, 22.329], [0.514, 10.241, 20.537], [7.551, 1.678, 20.665], [2.274, 2.02, 18.693], [8.065, 2.063, 23.905], [10.725, 0.317, 22.802], [4.108, 3.809, 24.285], [1.389, 7.125, 13.946], [5.482, 3.078, 18.789], [6.588, 5.565, 22.515], [6.918, 3.817, 24.33], [1.666, 7.311, 24.33], [4.231, 4.201, 17.532], [9.358, 3.816, 24.27], [2.245, 7.965, 17.541], [4.06, 5.56, 22.329], [3.104, 0.615, 17.303], [1.342, 2.065, 22.52], [6.919, 7.316, 24.329], [2.94, 0.599, 20.904], [1.212, 8.333, 10.262], [4.374, 7.282, 17.423], [9.627, 5.538, 12.991], [9.976, 2.733, 14.637], [1.173, 9.917, 17.245], [7.719, 2.976, 13.6], [3.771, 9.945, 11.467], [6.05, 9.349, 18.9], [7.136, 4.164, 11.314], [2.521, 6.358, 19.115], [9.1, 6.604, 16.549], [9.859, 0.793, 11.4], [3.75, 1.91, 12.039], [0.438, 6.679, 12.063], [3.327, 8.119, 11.237], [9.631, 10.462, 15.574], [2.342, 3.446, 17.279], [4.188, 7.839, 15.287], [7.435, 1.249, 12.862], [10.064, 4.003, 11.986], [5.985, 7.218, 14.844], [6.118, 4.281, 15.046], [9.028, 0.135, 13.108], [2.596, 0.196, 13.768]]}, "run_times": ["melt and quench of 2 cells with the learned potential PET-MAD, 64 runs (168 atoms): 2,081 to 5,093 s each on 4 vCPUs (AMD EPYC, Intel Xeon).", "r²SCAN relaxation, 127 runs (168 atoms): 87 to 958 s each on 16 vCPUs (AMD EPYC, Intel Xeon).", "HSE06 single point, 4 runs (168 atoms): 447 to 773 s each on 16 vCPUs (AMD EPYC, Intel Xeon)."]}